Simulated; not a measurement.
{"formula": "NaScMo2O8", "space_group": "P-3m1", "property": "Bader charges", "method": {"name": "r²SCAN, with Bader's analysis of the density", "program": "our DFT code", "known_error": "In our tests on over 100 crystals, our DFT code's and VASP's mean charges of an element differed by 0.01 e in the median, and by about 0.3 e at most, in perchlorates, where our DFT code's match a calculation with all the electrons."}, "notes": ["Sites are numbered by element in the order of the structure's list, and are given only where an element's atoms differ by 0.05 e or more.", "A Bader charge is not an oxidation state: in a salt it's usually smaller, and in an alloy it also counts how the atoms share the space.", "Our own script averages the atoms' charges, and gives any maximum of the density on a bond between two like atoms of a non-metal or metalloid to those atoms.", "The remaining notes are on the crystal's structure and ground state.", "In a wide-gap oxide of Ti, V, Nb, Ta, Mo or W, the gap in r²SCAN is typically 0 to 15% below the measured edge of absorption, by our tests."], "values": {"mean_charges_e": {"Na": 0.91, "Sc": 2.19, "Mo": 2.75, "O": -1.07}, "charges_of_unlike_sites_e": {"O1": -0.93, "O2": -1.12}, "mean_basin_volumes_Å3": {"Na": 9.2, "Sc": 8.4, "Mo": 11.1, "O": 17.9}}, "structure": {"cell": {"a": 5.774, "c": 6.439}, "sites": [["Na", "1a", 0, 0, 0], ["Sc", "1b", 0, 0, 0.5], ["Mo", "2d", "1/3", "2/3", 0.2136], ["O", "2d", "1/3", "2/3", 0.9475], ["O", "6i", 0.1637, 0.8363, 0.2993]], "relaxed_in": "r²SCAN", "starting_structure": "a calculated one from the Open Quantum Materials Database"}, "ground_state": {"method": "r²SCAN", "program": "our DFT code", "energy_above_hull_meV_per_atom": 10, "magnetic_order": "none"}, "notes_on_the_results": {"notes": ["The remaining notes are on the crystal's structure and ground state.", "Another structure of this formula, one built by analogy with a form of NaInMo₂O₈, in space group P-1, lies 10 meV per atom below the crystal."]}, "run_times": {"this_property": ["Our DFT code, r²SCAN single point with Bader charges (12 atoms, 288 k-points): 15 s on 4 vCPUs (Intel Xeon)."]}}